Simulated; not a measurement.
{"formula": "CaMn2O4", "space_group": "Pbcm", "property": "the elastic constants, and the bulk, shear and Young's moduli, in a hybrid", "method": {"name": "small strains in a hybrid, starting from the crystal as relaxed in B3LYP", "program": "dft", "run_in": "B3LYP", "as_run": ["The DFT code strained the relaxed crystal in B3LYP. Its stresses aren't corrected for its coarse k-mesh, since we make no such correction for a magnetic insulator."], "by_quantity": ["bulk modulus: B3LYP, Hill's mean"], "in_general": "The crystal is strained slightly along each independent direction, in the hybrid that relaxed it and its own magnetic order. Each cell's atoms are relaxed on a coarse k-mesh, and r²SCAN's change of stress on a fine one corrects for that, except in a magnetic or correlated insulator, or where a strain nearly closes r²SCAN's gap. The moduli are Hill's means at 0 K. The DFT code relaxes the crystal and each strained cell's atoms, and gives the stresses. Our own scripts combine them and fit the constants."}, "notes": ["The DFT code strained the relaxed crystal in B3LYP. Its stresses aren't corrected for its coarse k-mesh, since we make no such correction for a magnetic insulator."], "values": {"bulk_modulus_in_GPa": 101, "shear_modulus_in_GPa": 70, "Young's_modulus_in_GPa": 171}, "structure": {"cell": {"a": 3.221, "b": 10.111, "c": 9.717}, "sites": [["Ca", "4d", 0.1632, 0.15, 0.25], ["Mn", "8e", 0.3092, 0.612, 0.5686], ["O", "4c", 0.0578, 0.25, 0], ["O", "4d", 0.3234, 0.8169, 0.25], ["O", "8e", 0.3133, 0.5292, 0.1072]], "relaxed_in": "B3LYP", "starting_structure": "a measured one from the Crystallography Open Database"}, "notes_on_the_results": {"notes": ["Elastic constants in GPa (atoms relaxed under strains of about 1%, x along a and y in the plane of a and b): C₁₁ = 155, C₁₂ = 26.1, C₁₃ = 47.3, C₂₂ = 194, C₂₃ = 85.8, C₃₃ = 304, C₄₄ = 94.8, C₅₅ = 50.9, C₆₆ = 55.5.", "A polycrystal, by Hill's mean: bulk modulus 101 GPa, shear modulus 70.2 GPa, Young's modulus 171 GPa, Poisson's ratio 0.22."]}, "run_times": {"this_calculation": ["B3LYP relaxation in a fixed cell for the elastic constants, 7 runs (56 atoms, 8 k-points, spin-polarised): from 66 s (5 steps) to 3.6 min (6 steps) on 32 vCPUs, summing to 16 min."]}}